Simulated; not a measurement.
{"formula": "MnRhS4", "space_group": "P2_1/c", "property": "magnetic ground state among collinear orders", "method": {"name": "r²SCAN", "program": "dft", "known_error": "On metals of V to Ni other than oxides and halides in our tests, it told rightly whether a magnet has a net moment or is an antiferromagnet in 82 of 96, made strong magnets' net moments 14% too large on average, and gave moments to 13 of 22 that have no magnetic order. Its competing phases and elements may have used one too. Put on one zero, their energies agreed within 0.13 meV per atom in nine of ten, but about one magnetic run in fifty ended in another state."}, "caution": "Some of these results are doubtful; see the notes after them.", "values": {"magnetic_order": "none", "kind_of_order_is_decided_in_this_method": true, "net_moment_μB_per_formula_unit": 0.0}, "structure": {"cell": {"a": 5.543, "b": 5.543, "c": 5.549, "beta": 90.56}, "sites": [["Mn", "2a", 0, 0, 0], ["Rh", "2d", 0.5, 0, 0.5], ["S", "4e", 0.102, 0.1214, 0.6233], ["S", "4e", 0.3728, 0.6073, 0.6057]], "relaxed_in": "r²SCAN", "starting_structure": "a calculated one from the Alexandria database"}, "ground_state": {"method": "r²SCAN", "program": "dft", "energy_above_hull_meV_per_atom": 102}, "notes_on_the_results": {"notes": ["This is the lowest state found from seven collinear starts. With the two compared states relaxed and with the full k-points, this state lies 101 meV per Mn or Rh atom below the state whose large Mn spins are parallel. Of the final runs with clear moments, the lowest is ferrimagnetic, with moments of up to 4.3 μB, and lies 91 meV per Mn or Rh atom above the ground state.", "The ground state's bands, in r²SCAN, touch or overlap only slightly, and that functional can close a real gap."]}}